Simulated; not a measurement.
{"material": "P4/mmm PdHg(111) on I4/mcm Mo₅Si₃(100)", "family": "joints between two conductors", "design": {"substrate": "Mo5Si3", "film": "PdHg", "fit": 1}, "method": "One abrupt interface between two stoichiometric slabs in vacuum, at 0 K, with the film strained to the substrate. Indices are on the axes of each space group's standard setting. Each crystal was relaxed beforehand in r²SCAN+rVV10 in VASP. The learned potential PET-MAD ranked its faces and endings, and with D3 chose the arrangement, and but for magnetic metals and some other magnets set the film's thinning and inner displacements and each slab's far face, which DFT holds as they are. r²SCAN+rVV10 in our DFT code (PAW, 480 eV, dipole correction) relaxed up to 6 Å on each side of the interface, and the same atoms of each slab alone, for up to three pairs of endings. The values are those of the pair with the highest work of separation less the cost of its two cuts, which is the potential's less what the bare slabs gain in DFT.", "check_against_measurements": {"summary": "The works were compared with published values for 30 pairs. The 6 pairs of solid elements, whose values rest on estimated surface energies, were 0.27 J/m² off (root mean square), but the 24 of a metal on a carbide, nitride or boride, mostly measured as liquid drops and then raised by 28% (the median by which the solid metals' calculated surface energies exceed their liquids' measured surface tensions), were 1.3 J/m² too high on average, and their differences hardly beat predicting none (1.15 against 1.26 J/m²). The work functions of 41 faces, nearly all of elements, were 0.31 eV off, and 0.11 eV too low on average. Works between other compounds, and the distance, are unchecked. About a fifth of the library was added after this comparison: most of its magnets, ordered alloys and semimetals, every crystal of over 24 atoms, and those with Pr, Nd or a noble gas.", "properties": {"work of separation": {"bar": "missed, with an error in a change of 1.18 J/m², against a bar of 0.45 and 1.44 for predicting no change", "least_change_taken_as_resolved": "1.45 J/m²"}, "contact potential": {"bar": "missed, with an error in a change of 0.41 eV, against a bar of 0.30 and 0.82 for predicting no change", "least_change_taken_as_resolved": "0.45 eV"}}}, "warnings": ["Nothing tests how far the two crystals would react in time, or whether this interface could be grown. Other faces, endings or oxygen contents can give very different values."], "caution": "Some of these results are doubtful; see the notes after them.", "substrate": {"formula": "Mo5Si3", "space_group": "I4/mcm", "lattice_lengths_A": [9.634, 9.634, 4.892], "face": "(100)", "cells_in_the_ending": 1, "outer_planes_before_relaxing": "Mo₂, Mo₂Si₂ at 0.7 Å, Mo₂ at 1.5 Å, Si₂ at 2.4 Å", "on_the_relaxed_bare_face": "each element's outermost atom lies at a depth of 0.0 Å for Mo and 0.2 Å for Si", "bare_work_function_eV": 4.32}, "film": {"formula": "PdHg", "space_group": "P4/mmm", "lattice_lengths_A": [3.03, 3.03, 3.791], "face": "(111)", "cells_in_the_ending": 1, "outer_planes_before_relaxing": "Pd, Hg at 0.9 Å, Pd at 1.9 Å, Hg at 2.8 Å", "on_the_relaxed_bare_face": "each element's outermost atom lies at a depth of 0.0 Å for Pd and 0.4 Å for Hg", "note": "The lattice lengths are the unstrained crystal's, and the bare levels the strained film's.", "bare_work_function_eV": 4.52}, "fit": "5 cells of PdHg(111) on 2 of Mo₅Si₃(100), with [01-1] along [001], in 94.3 Å² and 166 atoms; the film is strained by +1.2% and −0.2% in the plane and −0.3% along its normal", "values": {"work_of_separation_J_per_m2": 3.37, "shortest_distance_across_A": 2.35, "contact_potential_eV": 0.2}, "standard_errors": {}, "definitions": {"work_of_separation_J_per_m2": "The energy to part the interface into two relaxed slabs, with the film still strained.", "shortest_distance_across_A": "The shortest distance between an atom of the substrate and one of the film.", "contact_potential_eV": "The film's work function less the substrate's, on the bare faces that join."}, "search": ["the learned potential PET-MAD, with D3's dispersion, relaxed 48 placings of 6 pairs of endings, and has a work of separation of 3.57 J/m² for this one", "Mo₅Si₃ ends, before relaxing and in one cell of its face, in Mo₂, Mo₂Si₂ at 0.7 Å, Mo₂ at 1.5 Å, Si₂ at 2.4 Å", "PdHg ends, before relaxing and in one cell of its face, in Pd, Hg at 0.9 Å, Pd at 1.9 Å, Hg at 2.8 Å", "PdHg's (111) is (201) on the fcc-like axes that are often used for it"], "other_endings": ["in the same DFT with Mo₅Si₃ ending in Si₂, Mo₂ at 0.5 Å, Mo₂ at 1.0 Å, Si₂ at 1.6 Å, which ranks 0.17 J/m² behind: contact potential −0.09 eV and work of separation 3.20 J/m², with a bare work function of 4.61 eV for Mo₅Si₃ and Pd–Si nearest across (its joined cell's furthest atom, of Pd, moved 2.15 Å; less sure, for a rearranged joined cell)", "in the same DFT with Mo₅Si₃ ending in Mo₂, Si₂ at 1.0 Å, Mo₂ at 1.9 Å, Mo₂Si₂ at 2.7 Å, which ranks 0.34 J/m² behind: contact potential +0.34 eV and work of separation 2.80 J/m², with a bare work function of 4.17 eV for Mo₅Si₃ and Pd–Si nearest across (its joined cell's furthest atom, of Pd, moved 1.85 Å; less sure, for a rearranged joined cell)"], "bonding": "shortest distance across 2.35 Å (Pd–Si, the film's atom first); contacts within 1.17 times their covalent radii and 0.7 Å of both atoms' shortest: Pd–Si 6.4 per nm² at 2.35–2.58 Å, Pd–Mo 22.3 per nm² at 2.58–3.11 Å, Hg–Mo 10.6 per nm² at 2.75–3.24 Å", "structure": {"cell_A": [[4.892, 0.0, 0.0], [0.0, 19.267, 0.0], [0.0, 0.0, 40.32]], "symbols": "Si Si Mo Mo Mo Mo Si Si Mo Mo Mo Mo Si Si Mo Mo Si Si Mo Mo Mo Mo Si Si Mo Mo Mo Mo Si Si Mo Mo Si Si Mo Mo Mo Mo Si Si Mo Mo Mo Mo Si Si Mo Mo Si Si Mo Mo Mo Mo Si Si Mo Mo Mo Mo Si Si Mo Mo Si Si Mo Mo Mo Mo Si Si Mo Mo Mo Mo Si Si Mo Mo Si Si Mo Mo Mo Mo Si Si Mo Mo Mo Mo Si Si Mo Mo Hg Pd Hg Pd Hg Pd Hg Pd Hg Pd Hg Pd Hg Pd Hg Pd Hg Pd Hg Pd Hg Pd Hg Pd Hg Pd Hg Pd Hg Pd Hg Pd Hg Pd Hg Pd Hg Pd Hg Pd Hg Pd Hg Pd Hg Pd Hg Pd Hg Pd Hg Pd Hg Pd Hg Pd Hg Pd Hg Pd Hg Pd Hg Pd Hg Pd Hg Pd Hg Pd", "substrate_atoms": 96, "positions_from_the_learned_potential_A": [[2.43, 1.57, 6.75], [0.0, 8.07, 6.74], [2.45, 4.0, 7.45], [0.0, 5.63, 7.45], [4.89, 0.71, 7.84], [2.45, 8.92, 7.85], [0.01, 3.2, 8.22], [2.45, 6.43, 8.22], [0.0, 7.47, 9.21], [2.45, 2.17, 9.22], [3.67, 4.82, 9.92], [1.22, 4.82, 9.92], [3.67, 0.0, 9.95], [1.22, 0.0, 9.95], [0.0, 2.19, 10.66], [2.45, 7.45, 10.66], [0.0, 6.43, 11.55], [2.45, 3.2, 11.55], [0.0, 8.89, 12.08], [2.45, 0.74, 12.08], [2.45, 5.56, 12.58], [4.89, 4.08, 12.58], [2.45, 8.02, 13.13], [4.89, 1.61, 13.13], [2.45, 2.66, 14.0], [4.89, 6.97, 14.0], [1.22, 0.0, 14.74], [3.67, 0.0, 14.74], [1.22, 4.82, 14.74], [3.67, 4.82, 14.74], [2.44, 6.98, 15.46], [0.0, 2.65, 15.42], [2.45, 1.61, 16.34], [4.89, 8.02, 16.37], [2.45, 4.08, 16.85], [4.88, 5.57, 16.86], [0.02, 0.68, 17.45], [2.43, 8.92, 17.41], [0.0, 3.18, 17.79], [2.44, 6.44, 17.9], [4.87, 7.44, 18.86], [2.47, 2.18, 18.76], [3.67, 4.76, 19.42], [1.18, 4.78, 19.4], [3.74, 19.23, 19.63], [1.3, 0.04, 19.64], [0.03, 2.3, 20.05], [2.37, 7.38, 20.21], [2.43, 11.2, 6.75], [0.0, 17.7, 6.74], [2.45, 13.64, 7.45], [0.0, 15.27, 7.45], [4.89, 10.34, 7.84], [2.45, 18.56, 7.85], [0.01, 12.84, 8.22], [2.45, 16.07, 8.22], [0.0, 17.1, 9.21], [2.45, 11.81, 9.22], [3.67, 14.45, 9.92], [1.22, 14.45, 9.92], [3.67, 9.63, 9.95], [1.22, 9.64, 9.95], [0.0, 11.82, 10.66], [2.45, 17.08, 10.66], [0.0, 16.07, 11.55], [2.45, 12.84, 11.55], [0.0, 18.53, 12.08], [2.45, 10.37, 12.08], [2.45, 15.19, 12.58], [4.89, 13.71, 12.58], [2.45, 17.66, 13.13], [4.89, 11.24, 13.13], [2.45, 12.29, 14.0], [4.89, 16.61, 14.0], [1.22, 9.63, 14.74], [3.67, 9.63, 14.74], [1.22, 14.45, 14.74], [3.67, 14.45, 14.74], [2.45, 16.6, 15.47], [4.89, 12.3, 15.47], [2.44, 11.25, 16.35], [0.0, 17.65, 16.33], [2.45, 13.7, 16.91], [0.0, 15.19, 16.91], [4.88, 10.34, 17.43], [2.45, 18.54, 17.41], [0.0, 12.82, 17.93], [2.46, 16.04, 17.91], [0.02, 17.1, 18.78], [2.45, 11.78, 18.83], [3.67, 14.43, 19.57], [1.22, 14.43, 19.57], [3.63, 9.61, 19.62], [1.23, 9.64, 19.6], [4.87, 11.78, 20.21], [2.43, 17.06, 20.15], [0.86, 9.28, 33.58], [3.1, 7.98, 32.46], [3.59, 10.63, 31.74], [1.11, 9.42, 30.71], [3.58, 8.23, 29.77], [4.06, 10.87, 28.88], [1.61, 9.67, 27.96], [4.07, 8.47, 27.03], [1.54, 7.29, 26.09], [2.09, 9.9, 25.17], [4.53, 8.56, 24.23], [2.17, 7.43, 23.14], [2.49, 10.06, 22.37], [2.3, 4.98, 21.73], [3.8, 13.13, 33.58], [1.15, 11.83, 32.46], [1.63, 14.49, 31.74], [4.05, 13.27, 30.71], [1.63, 12.08, 29.77], [2.1, 14.73, 28.88], [4.54, 13.52, 27.96], [2.11, 12.32, 27.03], [4.53, 11.09, 26.07], [0.09, 13.73, 25.18], [2.47, 12.59, 24.19], [0.07, 11.24, 23.28], [4.85, 13.77, 22.34], [0.05, 8.99, 21.53], [1.84, 16.99, 33.58], [4.08, 15.69, 32.46], [4.57, 18.34, 31.74], [2.09, 17.12, 30.71], [4.56, 15.93, 29.77], [0.15, 18.58, 28.88], [2.59, 17.37, 27.96], [0.16, 16.18, 27.03], [2.54, 14.98, 25.97], [3.18, 17.62, 25.36], [0.38, 16.32, 24.1], [2.41, 15.21, 22.26], [2.62, 17.89, 22.77], [2.42, 12.62, 21.41], [4.78, 1.57, 33.58], [2.13, 0.27, 32.46], [2.61, 2.93, 31.74], [0.14, 1.71, 30.71], [2.61, 0.52, 29.77], [3.08, 3.17, 28.88], [0.63, 1.96, 27.96], [3.09, 0.76, 27.03], [0.7, 18.82, 25.97], [1.19, 2.24, 25.3], [3.56, 0.91, 24.2], [0.24, 19.04, 21.74], [0.93, 2.56, 22.62], [4.87, 16.31, 21.34], [2.82, 5.43, 33.58], [0.17, 4.13, 32.46], [0.65, 6.78, 31.74], [3.07, 5.56, 30.71], [0.65, 4.37, 29.77], [1.13, 7.02, 28.88], [3.56, 5.81, 27.96], [1.13, 4.62, 27.03], [3.58, 3.4, 26.19], [3.82, 6.04, 25.16], [1.26, 4.96, 24.27], [3.57, 3.56, 23.53], [4.73, 6.26, 21.73], [2.79, 1.17, 21.44]], "relaxed_positions_A": [[2.43, 1.57, 6.75], [0.0, 8.07, 6.74], [2.45, 4.0, 7.45], [0.0, 5.63, 7.45], [4.89, 0.71, 7.84], [2.45, 8.92, 7.85], [0.01, 3.2, 8.22], [2.45, 6.43, 8.22], [0.0, 7.47, 9.21], [2.45, 2.17, 9.22], [3.67, 4.82, 9.92], [1.22, 4.82, 9.92], [3.67, 0.0, 9.95], [1.22, 0.0, 9.95], [0.0, 2.19, 10.66], [2.45, 7.45, 10.66], [0.0, 6.43, 11.55], [2.45, 3.2, 11.55], [0.0, 8.89, 12.08], [2.45, 0.74, 12.08], [2.45, 5.56, 12.58], [4.89, 4.08, 12.58], [2.45, 8.02, 13.13], [4.89, 1.61, 13.13], [2.45, 2.66, 14.0], [4.89, 6.97, 14.0], [1.22, 0.0, 14.74], [3.67, 0.0, 14.74], [1.22, 4.82, 14.74], [3.67, 4.82, 14.74], [2.44, 6.98, 15.47], [0.0, 2.65, 15.42], [2.45, 1.62, 16.34], [4.89, 8.03, 16.37], [2.44, 4.1, 16.85], [4.88, 5.58, 16.86], [0.03, 0.68, 17.42], [2.43, 8.94, 17.42], [-0.0, 3.19, 17.79], [2.44, 6.46, 17.89], [4.86, 7.44, 18.88], [2.48, 2.22, 18.78], [3.66, 4.78, 19.4], [1.19, 4.79, 19.39], [3.75, 19.27, 19.62], [1.31, 0.06, 19.63], [0.07, 2.31, 20.06], [2.37, 7.34, 20.22], [2.43, 11.2, 6.75], [0.0, 17.7, 6.74], [2.45, 13.64, 7.45], [0.0, 15.27, 7.45], [4.89, 10.34, 7.84], [2.45, 18.56, 7.85], [0.01, 12.84, 8.22], [2.45, 16.07, 8.22], [0.0, 17.1, 9.21], [2.45, 11.81, 9.22], [3.67, 14.45, 9.92], [1.22, 14.45, 9.92], [3.67, 9.63, 9.95], [1.22, 9.64, 9.95], [0.0, 11.82, 10.66], [2.45, 17.08, 10.66], [0.0, 16.07, 11.55], [2.45, 12.84, 11.55], [0.0, 18.53, 12.08], [2.45, 10.37, 12.08], [2.45, 15.19, 12.58], [4.89, 13.71, 12.58], [2.45, 17.66, 13.13], [4.89, 11.24, 13.13], [2.45, 12.29, 14.0], [4.89, 16.61, 14.0], [1.22, 9.63, 14.74], [3.67, 9.63, 14.74], [1.22, 14.45, 14.74], [3.67, 14.45, 14.74], [2.45, 16.61, 15.48], [4.89, 12.29, 15.5], [2.44, 11.25, 16.36], [0.01, 17.65, 16.33], [2.45, 13.69, 16.92], [0.0, 15.2, 16.91], [4.87, 10.35, 17.44], [2.45, 18.55, 17.42], [0.0, 12.85, 17.95], [2.46, 16.03, 17.91], [0.01, 17.1, 18.8], [2.44, 11.81, 18.86], [3.67, 14.44, 19.59], [1.22, 14.45, 19.59], [3.63, 9.59, 19.64], [1.23, 9.63, 19.61], [4.86, 11.76, 20.2], [2.43, 17.08, 20.13], [0.87, 9.26, 33.6], [3.11, 7.97, 32.48], [3.59, 10.62, 31.76], [1.12, 9.4, 30.73], [3.59, 8.21, 29.78], [4.06, 10.86, 28.89], [1.61, 9.65, 27.97], [4.07, 8.46, 27.05], [1.54, 7.27, 26.08], [2.09, 9.87, 25.2], [4.53, 8.58, 24.23], [2.18, 7.4, 23.11], [2.49, 10.06, 22.41], [2.25, 4.96, 21.73], [3.8, 13.12, 33.6], [1.15, 11.82, 32.48], [1.63, 14.47, 31.76], [4.05, 13.25, 30.73], [1.63, 12.07, 29.78], [2.11, 14.71, 28.89], [4.54, 13.51, 27.97], [2.11, 12.31, 27.05], [4.53, 11.08, 26.07], [0.1, 13.7, 25.21], [2.49, 12.58, 24.22], [0.09, 11.25, 23.27], [4.83, 13.78, 22.37], [0.05, 8.96, 21.53], [1.85, 16.97, 33.6], [4.08, 15.67, 32.48], [4.57, 18.33, 31.76], [2.09, 17.11, 30.73], [4.56, 15.92, 29.78], [0.15, 18.57, 28.89], [2.59, 17.36, 27.97], [0.16, 16.16, 27.05], [2.56, 14.97, 26.0], [3.21, 17.62, 25.37], [0.44, 16.29, 24.14], [2.38, 15.23, 22.16], [2.63, 17.88, 22.78], [2.41, 12.63, 21.45], [4.78, 1.56, 33.6], [2.13, 0.26, 32.48], [2.61, 2.91, 31.76], [0.14, 1.69, 30.73], [2.61, 0.51, 29.78], [3.08, 3.15, 28.89], [0.63, 1.95, 27.97], [3.09, 0.75, 27.05], [0.73, 18.81, 25.98], [1.18, 2.23, 25.33], [3.54, 0.92, 24.21], [0.23, 19.03, 21.7], [0.91, 2.51, 22.66], [4.84, 16.31, 21.4], [2.82, 5.41, 33.6], [0.17, 4.11, 32.48], [0.65, 6.76, 31.76], [3.07, 5.55, 30.73], [0.65, 4.36, 29.78], [1.13, 7.01, 28.89], [3.57, 5.8, 27.97], [1.14, 4.6, 27.05], [3.58, 3.39, 26.2], [3.84, 6.05, 25.18], [1.27, 4.94, 24.3], [3.59, 3.6, 23.54], [4.67, 6.23, 21.83], [2.77, 1.17, 21.44]], "largest_force_eV_per_A": 0.035}, "notes_on_the_results": {"warnings": ["The joined cell has rearranged, moving an atom of Pd in PdHg by 1.9 Å, and another search could end elsewhere."]}, "run_times": ["structure search with the learned potential PET-MAD and D3 (166 atoms): 661 s on 16 vCPUs (AMD EPYC).", "r²SCAN+rVV10 relaxation of a slab in our DFT code, 7 runs (70 to 166 atoms): 116 to 1,972 s each on 16 vCPUs (AMD EPYC, Intel Xeon).", "r²SCAN+rVV10 single point of a slab in our DFT code, 3 runs (166 atoms): 501 to 596 s each on 60 vCPUs (Intel Xeon).", "r²SCAN+rVV10 single point of a slab in our DFT code, 4 runs (70 to 96 atoms): 115 to 181 s each on 16 vCPUs (AMD EPYC, Intel Xeon)."]}